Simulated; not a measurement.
{"formula": "VAu2", "space_group": "Immm", "property": "an error bar on a formation energy", "method": {"name": "BEEF-vdW's ensemble, starting from the crystal as relaxed in r²SCAN", "program": "VASP 6.6.1", "settings": {"compare": "elements"}, "run_in": "BEEF-vdW", "as_run": ["Energies in BEEF-vdW, by VASP. Each spread is one standard deviation over its ensemble of functionals, with the structures and densities held.", "The crystal was relaxed again in BEEF-vdW, from its ground state's magnetic order, and its volume grew by 4.8%."], "by_quantity": ["formation energy: BEEF-vdW, with its ensemble's spread"], "in_general": "The crystal, its elements and competing phases are relaxed in BEEF-vdW, a trained functional with an ensemble of variants (Wellendorff et al., 2012). Of our 124 nonmagnetic compounds, 65% had a measured enthalpy within one spread. BEEF-vdW's formation enthalpies were 0.18 eV per atom too shallow for insulators, 0.12 for carbides, nitrides and borides, and about right for intermetallics. The spread misses errors that all variants share, as in NiO. VASP gives the energies, their parts, forces and stresses, and ASE makes the ensemble's members from the parts. Our own scripts step the structures to their minima, take differences between phases, and work out the members' spread and shares.", "caveats": ["It is sometimes given in Amm2, a subgroup of this structure's Cmcm."]}, "notes": ["Energies in BEEF-vdW, by VASP. Each spread is one standard deviation over its ensemble of functionals, with the structures and densities held.", "It wasn't set against any competing phase.", "All the ensemble's functionals are GGAs, so its spread leaves out what a U or exact exchange would do to d or f electrons with moments. Our 124 test compounds had no moments."], "structure": {"cell": {"a": 3.276, "b": 3.567, "c": 8.57}, "sites": [["V", "2a", 0, 0, 0], ["Au", "4i", 0, 0, 0.3368]], "relaxed_in": "r²SCAN", "starting_structure": "a measured one from the Crystallography Open Database"}, "values": {"formation_energy_in_BEEF-vdW_in_eV_per_atom": -0.004, "spread_of_the_formation_energy_over_BEEF-vdW's_ensemble_in_eV_per_atom": 0.187}, "notes_on_the_results": {"notes": ["The crystal was relaxed again in BEEF-vdW, from its ground state's magnetic order, and its volume grew by 4.8%.", "Formation energy: −0.004 eV per atom, with a spread of 0.187, from bcc V (space group Im-3m) and fcc Au (space group Fm-3m)."], "on_the_method": {"uncertainty_of_the_calculation": {"formation energy": "0.19 eV per atom"}}}, "run_times": {"this_calculation": ["VASP, BEEF-vdW single point, 2 runs (12 atoms, spin-polarised): 5.6 min (36 k-points, light settings) and 32 min (240 k-points) on 16 vCPUs.", "The learned potential PET-OMat, finite-difference Hessian to precondition DFT's relaxation (12 atoms): 8 s on 4 vCPUs (Intel Xeon).", "VASP, BEEF-vdW relaxation (12 atoms, 108 k-points, spin-polarised, 4 steps): 37 min on 16 vCPUs (AMD EPYC).", "VASP, BEEF-vdW single point with its error ensemble, 3 runs: from 13 s (1 atom, 18×18×18 k-mesh) to 16 min (12 atoms, 240 k-points, spin-polarised) on 16 vCPUs, summing to 17 min.", "Together these used 24 vCPU-hours."]}}